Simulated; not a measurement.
{"formula": "LaRhIrO6", "space_group": "P-31c", "property": "Mössbauer parameters", "of": {"nucleus": "193Ir"}, "method": {"name": "r²SCAN", "program": "dft", "known_error": "These runs use the DFT code's usual PAW data, as the ground state did."}, "notes": ["The hyperfine field rests on the calculated magnetic order, leaves out its orbital and dipolar parts, which can be as large, and isn't given as a value. It has hardly been tested at this nucleus, and may be several times off.", "Spin–orbit coupling is left out, which can move the gradients at and beside Ir. In our tests it moved some heavy elements' by next to nothing, and Bi's in Bi₂Se₃ by over half.", "The gradients are those of the magnetic state, whose order, uneven filling of the orbitals or slight distortion can give a site a gradient or an asymmetry that the structure's symmetry forbids.", "The gradient at Ir depends on how its open d shell is filled, which spin–orbit coupling, left out here, can change. In our tests on four salts of Fe with nearly degenerate d orbitals, the splittings were mostly 1.6 to 3 times too large.", "The remaining notes are on the crystal's structure and ground state.", "The magnetic orders were compared without spin–orbit coupling, which is strong on Rh and Ir, and can change which is lowest.", "r²SCAN can choose the wrong magnetic order, or give one to a crystal that really has none."], "caution": "The crystal's structure or ground state is in some doubt; see the notes after the results.", "structure": {"cell": {"a": 5.223, "c": 10.284}, "sites": [["La", "2b", 0, 0, 0], ["Rh", "2c", "1/3", "2/3", 0.25], ["Ir", "2d", "2/3", "1/3", 0.25], ["O", "12i", 0.007, 0.3706, 0.6461]], "relaxed_in": "r²SCAN", "starting_structure": "a calculated one from the Alexandria database"}, "values": {"sites": {"Ir": {"isomer_shift_mm_per_s": 0.22, "quadrupole_splitting_mm_per_s": 1.37, "Vzz_1e21_V_per_m2": 8.9, "asymmetry": 0, "Vzz_axis": "along c", "contact_hyperfine_field_T": null}}}, "ground_state": {"method": "r²SCAN", "program": "dft", "energy_above_hull_meV_per_atom": 47, "magnetic_order": "antiferromagnetic"}, "notes_on_the_results": {"notes": ["The parameters are for atoms at rest. Velocities are for the γ ray of 73 keV. The splitting has the sign of eQVzz, for the ground level's tabulated quadrupole moment Q of +751 mb (Stone, IAEA, INDC(NDS)-0833, 2021).", "At Ir the calculation gives a contact hyperfine field of size 57.6 T.", "By Löwdin's projections in the DFT code, Ir's d orbitals hold 6.71 electrons, and dxy + dx²−y² − (dxz + dyz)/2 − dz² is 0.00, with z along the axis of Vzz. These counts move charge from anions to cations, so they compare only between sites with like neighbours, and to about 0.03 electron. A positive imbalance makes Vzz more positive, but uneven p orbitals, which aren't counted, often outweigh it.", "The isomer shift is against Ir metal, from the density at the nucleus by a straight line that is fitted to the measured shifts of 7 sites. So few sites make the known error itself unsure, and five of them are complex ions, which we calculated in salts of our own choice.", "The remaining notes are on the crystal's structure and ground state.", "Without a U, the gap in r²SCAN of a compound with moments on an open d shell can be several times too narrow."]}, "run_times": {"this_property": ["r²SCAN single point with electric field gradients (18 atoms, 196 k-points, spin-polarised): 86 s on 4 vCPUs (Intel Xeon).", "r²SCAN single point (18 atoms, 196 k-points, spin-polarised): 27 s on 16 vCPUs (AMD EPYC).", "Together these used 13 vCPU-minutes."]}}